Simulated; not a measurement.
{"formula": "RbPb2Br5", "space_group": "I4/mcm", "property": "effective masses", "method": {"name": "r²SCAN+rVV10 without spin–orbit coupling or phonons, as the bare bands' conductivity masses, averaged over each edge's carriers at 300 K", "program": "The DFT code and BoltzTraP2 26.3.1", "known_error": "Without spin–orbit coupling, masses in compounds of Tl, Pb, Bi, Po or At can be far off, and in our tests on two lead chalcogenides were about four times the measured ones or more."}, "notes": ["A carrier's mass is the harmonic mean over directions.", "The distance to the next band is the least at one k-point, among the states within 0.1 eV of the edge.", "Spin–orbit coupling on its heavy atoms can change the masses markedly.", "Coordinates of k are in the reciprocal axes of the conventional cell.", "The remaining notes are on the crystal's structure and ground state.", "Without spin–orbit coupling, the gap in r²SCAN+rVV10 of a halide of Tl or Pb is typically about 10% too narrow.", "With spin–orbit coupling a gap in r²SCAN+rVV10 is usually too narrow, so it needn't be nearer the real one than the gap without."], "values": {"electron_mass_mₑ": 0.54, "electron_masses_by_direction_mₑ": {"in the ab plane": 0.36, "along c": 15}, "electron_density_of_states_mass_mₑ": 0.99, "effective_density_of_conduction_states_at_300_K_per_cm3": 2.5e+19, "conduction_bottom_at": "zone-boundary point k = (0, 0, 1)", "distance_to_the_next_conduction_band_eV": 0.28, "hole_mass_mₑ": 2.2, "hole_masses_by_direction_mₑ": {"in the ab plane": 1.9, "along c": 3.2}, "hole_density_of_states_mass_mₑ": 6.0, "effective_density_of_valence_states_at_300_K_per_cm3": 3.7e+20, "valence_top_at": "near k = (0.56, 0, 0.03)", "distance_to_the_next_valence_band_eV": 0.0}, "structure": {"cell": {"a": 8.394, "c": 14.41}, "sites": [["Rb", "4a", 0, 0, 0.25], ["Pb", "8h", 0.1633, 0.6633, 0], ["Br", "4c", 0, 0, 0], ["Br", "16l", 0.1549, 0.6549, 0.3629]], "relaxed_in": "r²SCAN+rVV10", "starting_structure": "a measured one from the Crystallography Open Database"}, "ground_state": {"method": "r²SCAN+rVV10", "program": "dft", "energy_above_hull_meV_per_atom": 0, "magnetic_order": "none"}, "run_times": {"this_property": ["r²SCAN+rVV10 single point with band energies, 6 runs (16 atoms, 16 k-points): from 6 s (bands at 18 k-points) to 42 s (bands at 320 k-points) on 16 vCPUs (AMD EPYC), summing to 2.4 min.", "r²SCAN+rVV10 single point with band energies (16 atoms, 16 k-points, bands at 1 k-point): 8 s on 4 vCPUs (AMD EPYC).", "BoltzTraP2, band interpolation and Boltzmann transport (16 atoms, 9 bands, 597 irreducible k-points): 9 s on 4 vCPUs (AMD EPYC).", "Together these used 40 vCPU-minutes."]}}